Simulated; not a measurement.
{"formula": "Au4Ga", "space_group": "Cmmm", "property": "optical response and colour of a metal", "method": {"name": "r²SCAN", "program": "dft", "known_error": "In our tests on 21 metals, its reflectance near 633 nm missed the measured one by 4 percentage points in the median, but by 19 to 28 in copper, TiN and AuAl₂, and in an earlier test by 38 in VN."}, "notes": ["The spectrum is that of independent particles, without local fields or spin–orbit coupling. The free electrons' damping isn't calculated, but taken as 0.1 eV. The transitions between bands are smeared by 0.1 eV, and their lifetimes, which would smooth peaks and dips, are left out.", "A reflectance is a flat surface's at normal incidence, and the colour is that of its mirror reflection in daylight. They and ε are means over polarisations. The film is free-standing and has that mean ε, and the sunlight is AM1.5G. The sphere is far smaller than the wavelength, and a value for a range is a mean over photon energy.", "r²SCAN puts the filled d bands of Au too high, so any transitions from them begin too low, in a true metal by some tenths of an eV.", "The lowest plasmon is taken as the first energy at which ε₁ rises through zero with an ε₂ under 2, or under 5 if that zero is sharp."], "structure": {"cell": {"a": 3.955, "b": 11.735, "c": 3.969}, "sites": [["Au", "4i", 0, 0.3475, 0], ["Au", "4j", 0, 0.1476, 0.5], ["Ga", "2a", 0, 0, 0]], "relaxed_in": "r²SCAN", "starting_structure": "a calculated one from the Alexandria database"}, "values": {"unscreened_plasma_energy_of_free_electrons_eV": 7.53, "least_unscreened_plasma_energy_over_polarisations_eV": 7.34, "polarisation_of_plasmon_and_onset": "none, as they are those of the mean ε", "lowest_plasmon_eV": null, "interband_onset_eV": null, "reflectance_percent": {"450 nm": 60, "550 nm": 78, "633 nm": 83, "650 nm": 84}, "permittivity_at_633_nm": {"ε1": -20, "ε2": 9.6}, "interband_ε2": {"0.5 eV": 77, "0.75 eV": 49, "1 eV": 35, "1.25 eV": 32, "1.5 eV": 21, "2 eV": 8.4, "3 eV": 6.0, "5 eV": 5.2}, "plasmonic_quality_−ε1/ε2_at_633_nm": 2.1, "colour_CIELAB": {"L*": 91, "a*": 0, "b*": 13, "C*": 13}, "sunlight_absorbed_by_an_opaque_piece_percent": 21, "daylight_through_a_10_nm_film_percent": 37, "width_of_hyperbolic_range_eV": 0.0, "absorption_of_a_small_sphere_in_water_um2_per_um3": {"400 to 700 nm": 23, "700 to 1350 nm": 2.0}, "mean_interband_ε2_from_800_to_2500_nm": 40}, "ground_state": {"method": "r²SCAN", "program": "dft", "energy_above_hull_meV_per_atom": 23, "magnetic_order": "none"}, "notes_on_the_results": {"notes": ["The free electrons' plasma energy is 7.53 eV (7.3 along a, 7.6 along b and 7.7 along c). The mean ε₁ first rises through zero at 8.90 eV, but with an ε₂ of 2.4 that is too damped to count as a plasmon. With such a loss a zero counts only if its width is under a fifth of its energy, and this one's width is 5.95 eV. The mean ε has no plasmon up to 21 eV.", "The mean ε₂ of the transitions between bands is already over 1 at 0.3 eV, the lowest energy that is looked at, so no onset is given.", "The absorption of a small sphere of it in water has no strong, clear peak between 0.5 and 5 eV, but rises to 89 μm² per μm³ by 5 eV. The sphere's plasmon needs ε₁ near −3.5 and a small ε₂.", "From 6.21 eV to 7.13 eV, ε₁ is negative for one polarisation and positive for another. But to count as hyperbolic it has to be larger in size than ε₂ in both, and no such range is 0.05 eV wide. Within that stretch it comes nearest at 6.76 eV, where ε is −0.87 + 3.9i along a, 0.24 + 4.1i along b and −0.56 + 3.9i along c."]}, "run_times": {"this_property": ["r²SCAN single point with independent-particle optics (5 atoms, 648 k-points, 324-point k-mesh for the optics, 74 bands, k·p interpolation between the k-points): 82 s on 4 vCPUs (Intel Xeon)."]}}